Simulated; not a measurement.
{"formula": "BaCaGa4O8", "space_group": "Imm2", "property": "point defect", "of": {"defect": "K on Ba's site"}, "method": {"name": "HSE06 supercell at one k-point, with the atoms held where r²SCAN left them after a search in PBEsol, and corrected for its size", "program": "VASP 6.6.1, with our DFT code for the band gap and the permittivities, and pydefect 0.10.1 for the correction", "known_error": "Only two deep acceptors' levels were checked, which were 0.06 and 0.13 eV deeper than measured; it binds localised holes less deeply than our study in r²SCAN, by up to 2 eV in the widest gaps."}, "notes": ["Charges from +1 to −1 were calculated, in a supercell of 56 atoms whose images lie 9.7 Å apart. There, at one mean-value k-point, away from Γ, VASP relaxed nine defect structures with PBEsol, and then, with r²SCAN, the best at each charge that the defect held. A relaxation stops, often at its first step in the second functional, once it is predicted to gain under 4 meV more in the first or 8 meV in the second, and that gain is counted. One that runs out of steps may have up to 50 meV left. The size correction (after Kumagai and Oba) uses a static permittivity of 10.9 to 11.9 by axis.", "Only the nearest neighbours are listed, so longer bonds may be left out.", "The remaining notes are on the crystal's structure and ground state.", "The gap in r²SCAN is typically 20 to 30% too narrow, by our tests."], "caution": "Some of these results are doubtful; see the notes after them.", "values": {"host_band_gap_eV": 4.93, "stable_charges": [0, -1], "further_charges_may_be_stable": true, "transition_levels": [{"charges": "0/-1", "above_valence_band_eV": 0.9, "below_conduction_band_eV": 4.03}]}, "structure": {"cell": {"a": 8.235, "b": 9.185, "c": 5.159}, "sites": [["Ba", "2a", 0, 0, 0], ["Ca", "2b", 0, 0.5, 0.4207], ["Ga", "8e", 0.2084, 0.3325, 0.9495], ["O", "4c", 0.1925, 0, 0.5633], ["O", "4d", 0, 0.3262, 0.0786], ["O", "8e", 0.2047, 0.3345, 0.5918]], "relaxed_in": "r²SCAN", "starting_structure": "a measured one from the Crystallography Open Database"}, "ground_state": {"method": "r²SCAN", "program": "our DFT code", "energy_above_hull_meV_per_atom": 0, "magnetic_order": "none"}, "notes_on_the_results": {"notes": ["VASP then ran HSE06 on two of the defect's structures and on the perfect cell, with the atoms held. Those are the states that were stable in r²SCAN or might become so, and the hybrid hasn't tested any other charge. The valence-band top is the perfect cell's highest level, moved by r²SCAN's step from its k-point to the true top, and the gap of 4.9 eV is HSE06's by our DFT code.", "As the Fermi level rises through the gap, the defect's charge goes from 0 to −1. (0/−1) lies 0.90 eV above the valence-band top and 4.03 eV below the conduction-band bottom. No positive state was found to be stable in the gap (but no starting structure put a second hole into the first one's distortion).", "Counting from the valence-band top, the study from r²SCAN's energies, in the same gap, has (0/−1) at 1.36 eV. That study's energy at a charge of 0 isn't plain r²SCAN's, whose self-interaction tends to spread a carrier. The trapped hole's energy is taken from its orbital, as calculated in the same structure without that carrier.", "At a charge of −1, it has 10 O at 2.76 to 3.46 Å, where Ba had 10 O at 2.75 to 3.31 Å. At a charge of 0, with one unpaired electron and 89% of the atoms' spin on two O, it has 7 O at 2.73 to 3.07 Å, where Ba had 10 O at 2.75 to 3.31 Å (of which 3 O are now 3.47 to 3.55 Å away).", "With self-interaction taken out, the study in r²SCAN traps a hole 1.36 eV from the valence-band top, at a charge of 0. Methods can differ by half an eV or more on such a carrier, even on one structure.", "HSE06 often makes so wide a gap too narrow, by a few tenths of an eV or, in the widest, by over 2 eV, so levels may lie further from one edge or both than is given, and one just inside the true gap may be missed."]}, "run_times": {"this_property": ["Our DFT code, r²SCAN single point (14 atoms, 45 k-points): 12 s on 4 vCPUs (Intel Xeon).", "Our DFT code, HSE06 single point with band energies (14 atoms, 32 k-points, bands at 1 k-point): 92 s on 16 vCPUs (Intel Xeon).", "Our DFT code, r²SCAN single point with band energies (14 atoms, 144 k-points, bands at 4 k-points): 12 s on 4 vCPUs (AMD EPYC).", "Our DFT code, r²SCAN DFPT Γ-point phonons, permittivity and Born charges with their ground state (14 atoms, 45 k-points, further k-points of its own for the field's response): 32 s on 16 vCPUs (AMD EPYC).", "pydefect, finite-size charge corrections, 18 runs: 2 to 3 s each on 4 vCPUs, summing to 43 s.", "Its runs, timed or not, include those on the perfect crystal, and the semilocal search for the defect's structures."]}}